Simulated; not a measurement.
{"formula": "InGaS3", "space_group": "C2/m", "property": "effective masses", "method": {"name": "r²SCAN+rVV10 without spin–orbit coupling or phonons, as the bare bands' conductivity masses, averaged over each edge's carriers at 300 K", "program": "The DFT code and BoltzTraP2 26.3.1", "known_error": "In our tests against HSE06 with spin–orbit coupling, r²SCAN's mean masses were 8% off for the electrons of 12 semiconductors and 13% off for the holes of nine, which were mostly too light."}, "notes": ["The layers lie in the ab plane.", "A carrier's mass is the harmonic mean over directions.", "The distance to the next band is the least at one k-point, among the states within 0.1 eV of the edge.", "Coordinates of k are in the reciprocal axes of the conventional cell.", "The remaining notes are on the crystal's structure and ground state.", "The gap in r²SCAN+rVV10 is typically 20 to 30% too narrow, by our tests."], "caution": "The crystal's structure or ground state is in some doubt; see the notes after the results.", "values": {"electron_mass_mₑ": 0.25, "electron_masses_by_direction_mₑ": {"along b": 0.21, "at 8° from c": 0.25, "at 8° from the normal to the bc plane": 0.3}, "electron_mass_within_layers_mₑ": 0.25, "electron_density_of_states_mass_mₑ": 0.24, "effective_density_of_conduction_states_at_300_K_per_cm3": 2.9e+18, "conduction_bottom_at": "Γ", "distance_to_the_next_conduction_band_eV": 0.59, "hole_mass_mₑ": 1.8, "hole_masses_by_direction_mₑ": {"at 19° from a": 0.82, "at 19° from the normal to the ab plane": 4.2, "along b": 4.8}, "hole_mass_within_layers_mₑ": 1.5, "hole_density_of_states_mass_mₑ": 4.7, "effective_density_of_valence_states_at_300_K_per_cm3": 2.6e+20, "valence_top_at": "near k = (0.06, 0.28, 0.1)", "distance_to_the_next_valence_band_eV": 0.2}, "structure": {"cell": {"a": 12.713, "b": 3.675, "c": 9.932, "beta": 94.11}, "sites": [["In", "4i", 0.1536, 0, 0.3863], ["Ga", "4i", 0.4198, 0, 0.1947], ["S", "4i", 0.1445, 0, 0.906], ["S", "4i", 0.3552, 0, 0.421], ["S", "4i", 0.3988, 0, 0.7758]], "relaxed_in": "r²SCAN+rVV10", "starting_structure": "a calculated one from the Alexandria database"}, "ground_state": {"method": "r²SCAN+rVV10", "program": "dft", "energy_above_hull_meV_per_atom": 97, "magnetic_order": "none"}, "notes_on_the_results": {"notes": ["The remaining notes are on the crystal's structure and ground state.", "The crystal lies 97 meV per atom above another structure of this formula, one from the Materials Project in space group Cmc2_1."]}, "run_times": {"this_property": ["r²SCAN+rVV10 single point with band energies, 5 runs (10 atoms, 40 k-points): from 8 s (bands at 64 k-points) to 15 s (bands at 320 k-points) on 16 vCPUs (Intel Xeon), summing to 58 s.", "r²SCAN+rVV10 single point with band energies, 2 runs (10 atoms, 40 k-points): 13 s (bands at 1 k-point) and 16 s (bands at 13 k-points) on 4 vCPUs (Intel Xeon).", "BoltzTraP2, band interpolation and Boltzmann transport (10 atoms, 5 bands, 593 irreducible k-points): 27 s on 4 vCPUs (AMD EPYC).", "Together these used 19 vCPU-minutes."]}}